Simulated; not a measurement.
{"title": "V dissolved in Ta₂C", "series": ["Guests in Ta₂C, between the sites", "Guests in Ta₂C, on the Ta site", "V in conducting carbides, between the sites", "V in conducting carbides, on a metal's site"], "method": "Plane-wave PAW DFT in our DFT code, in a neutral periodic cell of the ideal crystal, of fixed size, at 0 K, with no zero-point energy or spin–orbit coupling. The learned potential PET-OMat-S 1.0 proposed starting structures, and gives none of the values. r²SCAN relaxed them with quicker settings: a 2×2×2 k-mesh, a smearing of 0.2 eV, coarser grids, larger cores for a host's late metals, and plane waves that fade out around 390 eV. r²SCAN's energies are single points at those structures, on a 6×6×6 mesh (interpolated from a coarser one) with that cutoff at 390 eV and a search for lower electronic and magnetic states, and are extrapolated from a smearing of 0.1 eV to none. PBEsol, RPBE and optB86b-vdW gave single points on the coarse mesh, with spin only where r²SCAN has moments and with those structures stretched to each one's own lattice, and take r²SCAN's correction for the mesh. Tantalum has 13 valence electrons.", "definitions": "A solution energy is that of putting one guest atom in the crystal, and is positive where that costs energy. The guest comes from body-centred cubic V. A removed host atom goes to a reservoir at either of two limits. Each is where the host meets that pure element (body-centred cubic Ta; diamond) or, if that comes first, where the other element's vacancies cost nothing. Each method has its own limits, which are named as in r²SCAN. These are outer bounds, which ignore antisites, the host's other compounds and any that the guest would form. A relaxation volume is by how much the defect would swell the crystal at a fixed shape (which the bulk modulus also assumes), from the cell's pressure. The strain energy is roughly what that swelling would take off the solution energy, and hasn't been taken off. A route's highest saddle includes the making of any vacancy, and so is its activation energy in equilibrium, along its easiest direction. Routes and sites that aren't listed aren't compared, and may be lower.", "known_errors": "These solution energies haven't been checked against measurements. Interstitials' barriers in compounds haven't been checked against measurements. In compounds, activation energies were on average 51% off the measured ones, and 9 of 10 were too high. That misses our mark for the values. In tests, a final mesh 1.6 times as dense moved 9 solution energies by 0.03 eV on average (0.9% of their size, and 0.06 eV at most). Cells of twice the size moved 15 solution energies by 0.05 eV on average (1.4% of their size, and 0.19 eV at most). VASP in our DFT code's place moved 9 solution energies by 0.01 eV on average (0.3% of their size, and 0.03 eV at most).", "host": {"name": "Ta₂C", "structure": "anti-CdI₂ type", "space_group": "P-3m1 (164)", "r²SCAN lattice constants, Å": [3.11, 3.11, 4.942], "r²SCAN bulk modulus, GPa": 270, "supercell": "108 sites, at least 11.85 Å from their images", "formation energy, eV per atom": {"r²SCAN": -0.73, "PBEsol": -0.67, "RPBE": -0.66, "optB86b-vdW": -0.66}, "r²SCAN mean Bader charges, e": {"Ta": 1.0, "C": -2.01}, "r²SCAN chemical potentials, in eV from the pure elements'": {"Ta-rich": {"Ta": 0.0, "C": -2.19}, "C-rich": {"Ta": -1.1, "C": 0.0}}}, "sites": {"on the Ta site": {"solution energy, eV": {"against pure Ta": {"r²SCAN": 0.51, "PBEsol": 0.51, "RPBE": 0.49, "optB86b-vdW": 0.5}, "Ta-rich": {"r²SCAN": 0.51, "PBEsol": 0.51, "RPBE": 0.49, "optB86b-vdW": 0.5}, "C-rich": {"r²SCAN": -0.58, "PBEsol": -0.49, "RPBE": -0.51, "optB86b-vdW": -0.49}}, "agreement": "r²SCAN, PBEsol, RPBE and optB86b-vdW put its value against pure Ta from 0.49 to 0.51 eV, a spread of 4% of r²SCAN's value.", "in r²SCAN": {"guest's nearest atoms' distances, Å": {"C": [2.1, 2.1, 2.1]}, "guest's Bader charge, e": 1.07, "guest's Bader volume, Å³": 10.9, "guest's moment, μB": 0.0, "relaxation volume, Å³": -3.8, "those distances in the perfect crystal, Å": {"C": [2.19, 2.19, 2.19]}, "guest's distance from the site, Å": 0.09, "largest move of a host atom, Å": 0.04, "strain energy of the fixed cell, eV": 0.01, "atoms around the guest (x y z from it, Å)": "C 1.53 -0.88 1.14; C 0.00 1.77 1.14; C -1.53 -0.88 1.14; Ta 1.55 0.89 2.40; Ta -1.55 0.89 2.40; Ta 0.00 -1.79 2.40; Ta 1.55 0.89 -2.51; Ta 0.00 -1.78 -2.51; Ta -1.55 0.89 -2.51; Ta -1.54 2.68 -0.09; Ta 3.09 0.00 -0.09; Ta 1.54 2.68 -0.09; Ta 1.55 -2.68 -0.09; Ta -3.09 0.00 -0.09; Ta -1.55 -2.68 -0.09"}}, "added, as an interstitial": {"solution energy, eV": {"r²SCAN": 5.69, "PBEsol": 5.43, "RPBE": 5.49, "optB86b-vdW": 5.38}, "agreement": "r²SCAN, PBEsol, RPBE and optB86b-vdW put it from 5.38 to 5.69 eV, a spread of 5% of r²SCAN's value.", "in r²SCAN": {"form": "The guest lies off the sites, 2.17 Å from the nearest.", "guest's nearest atoms' distances, Å": {"Ta": [2.37, 2.37, 2.37, 2.37, 2.37, 2.37], "C": [2.39, 2.39]}, "guest's Bader charge, e": -0.4, "guest's Bader volume, Å³": 12.4, "guest's moment, μB": 0.0, "relaxation volume, Å³": 17.1, "atoms around the guest (x y z from it, Å)": "Ta -1.70 0.98 1.31; Ta 0.00 -1.97 1.31; Ta 1.70 0.98 1.31; Ta 1.70 -0.98 -1.31; Ta 0.00 1.97 -1.31; Ta -1.70 -0.98 -1.31; C 0.00 0.00 -2.39; C 0.00 0.00 2.39", "strain energy of the fixed cell, eV": 0.17}}}, "compared": {"Ta-rich": {"lowest of these sites": {"r²SCAN": "Ta site", "PBEsol": "Ta site", "RPBE": "Ta site", "optB86b-vdW": "Ta site"}, "each route's highest saddle over the guest on its lowest site, eV": {"as an interstitial": {"r²SCAN": 8.06, "PBEsol": 7.77, "RPBE": 7.78, "optB86b-vdW": 7.66}, "by Ta vacancies": {"r²SCAN": 8.64, "PBEsol": 8.84, "RPBE": 8.23, "optB86b-vdW": 8.51}}, "lowest of these routes": {"r²SCAN": "as an interstitial", "PBEsol": "as an interstitial", "RPBE": "as an interstitial", "optB86b-vdW": "as an interstitial"}}, "C-rich": {"lowest of these sites": {"r²SCAN": "Ta site", "PBEsol": "Ta site", "RPBE": "Ta site", "optB86b-vdW": "Ta site"}, "each route's highest saddle over the guest on its lowest site, eV": {"as an interstitial": {"r²SCAN": 9.15, "PBEsol": 8.77, "RPBE": 8.77, "optB86b-vdW": 8.66}, "by Ta vacancies": {"r²SCAN": 7.54, "PBEsol": 7.84, "RPBE": 7.24, "optB86b-vdW": 7.52}}, "lowest of these routes": {"r²SCAN": "by Ta vacancies", "PBEsol": "by Ta vacancies", "RPBE": "by Ta vacancies", "optB86b-vdW": "by Ta vacancies"}}}, "run_times": ["r²SCAN relaxation of the perfect supercell, in our DFT code (108 atoms): 64 s on 16 vCPUs (AMD EPYC).", "r²SCAN single points at the full cutoff, on the fine mesh with a search for lower electronic states, and on the coarse mesh, in our DFT code (108 atoms): 641 s on 16 vCPUs (AMD EPYC).", "single points in PBEsol, RPBE, optB86b-vdW, in our DFT code (108 atoms): 114 s on 8 vCPUs (AMD EPYC).", "relaxations of a reference crystal or molecule in each functional, in our DFT code, 8 runs (1 to 8 atoms): 4 to 23 s each on 8 vCPUs (AMD EPYC).", "a search for single sites' forms with the learned potential PET-OMat-S 1.0, which only proposes structures (108 atoms): 50 s on 4 vCPUs (AMD EPYC).", "r²SCAN relaxations of one site, in our DFT code (108 atoms): 287 s on 8 vCPUs (AMD EPYC 9755).", "r²SCAN single points at the full cutoff, on the fine mesh with a search for lower electronic states, and on the coarse mesh, in our DFT code, 4 runs (108 to 109 atoms): 28 to 35 s each on one H100.", "single points in PBEsol, RPBE, optB86b-vdW, in our DFT code, 2 runs (108 to 109 atoms): 12 to 24 s each on one H100.", "a search for forms and paths with the learned potential PET-OMat-S 1.0, which only proposes structures, 2 runs (109 atoms): 1,238 to 1,694 s each on 8 vCPUs (AMD EPYC).", "a stretch of the search for the lowest path, which is many r²SCAN relaxations and elastic bands, in our DFT code (109 atoms): 1,028 s on one H100."]}